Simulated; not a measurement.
{"material": "amorphous SiO₂/largely crystalline HfO₂ with an oxide layer of 50% Li and 50% Sn, at 3.6×10¹⁴ cations/cm²", "family": "thinner and thicker dipole layers between amorphous silica and largely crystalline hafnia", "design": {"dopant": "Sn", "codopant": "Li", "share": 50, "cations": 4}, "added_cations_1e14_per_cm2": {"Li": 1.81, "Sn": 1.81}, "method": "Learned potentials made this structure. NEP89 quenched the two films, and PET-MAD relaxed them, and then, with every mass set to 25 u, melted the middle of the stack at 5000 K, held it at 3200 K for 4.5 ps, cooled it to 1400 K in 9 ps and then to 100 K, and relaxed it. r²SCAN at 500 eV (PAW, Γ point, dipole correction) then relaxed it for up to 12 steps, towards 0.12 eV/Å. Atoms tagged 0 stayed where the potentials put them, and those tagged 2 moved as one body. The undoped stacks' and crystalline oxides' values were calculated beforehand in the DFT code, with the same PAW files. A threshold shift is the vacuum step of a blank, which is the same stack with a layer of HfO₂, less this stack's. The blank's layer has as many cations as this one. What HSE06 adds to the blank is taken from a blank with eight. No cell was tested for whether bonds still join the silica to the hafnia.", "check_against_measurements": "At this dose the method failed its check. With La, Al and Y, mean shifts from the blank were 0.165 V off, where predicting no shift gives 0.166, though the three came out in the measured order. From the stack with no layer, which wasn't the check's zero, they were 0.05 V off. The measured values were interpolated or scaled from other doses, and the other elements and quantities are unchecked at this one. No measured shift was compared for Li. No measured shift was compared for Sn.", "limits": "There is no silicon channel, gate metal or fixed charge, and the layer was put at the interface by hand. The potentials have no explicit long-range electrostatics. PET-MAD's energies favour large dipoles more than r²SCAN's do, so it probably exaggerates differences between layers. The slab's free faces can set its gap. The melt's height is fixed by an assumed volume for each oxide, which the added thickness mostly repeats.", "note": "This is one small glass. Its step scatters from glass to glass by 0.6 to 1.2 V, depending on the layer, so only the mean of many is a prediction. A state's shares are as the DFT code divides it among the atoms, and another division would give other shares.", "zero_of_the_shifts": "The blank only adds HfO₂ to HfO₂, which should shift nothing, yet its vacuum step lies 0.21 ± 0.05 V from that of the stack with no layer, for an unknown cause. So the zero of these shifts is unsure by about that much, and those from the blank were mostly more negative than the measured ones.", "threshold_shift_of_all_cells_V": {"mean": -0.306, "standard_error": 0.077, "cells": 124, "mean_from_the_stack_with_no_layer": -0.094}, "r2SCAN": {"vacuum_step_hafnia_less_silica_eV": -0.862, "slab_gap_eV": 3.157, "highest_filled_state_shares": {"O": 0.92, "Si": 0.0, "Hf": 0.05, "Sn": 0.0, "Li": 0.03}, "lowest_empty_state_shares": {"O": 0.55, "Si": 0.02, "Hf": 0.09, "Sn": 0.33, "Li": 0.01}, "threshold_shift_V": -0.805, "largest_force_left_eV_per_angstrom": 0.047, "dopants": {"Li": {"effective_coordination_number": 2.37, "oxygen_bond_angstrom": 1.956, "share_of_its_oxygens_on_Si": 0.25, "share_of_its_oxygens_on_Hf": 1.0}, "Sn": {"effective_coordination_number": 5.67, "oxygen_bond_angstrom": 2.083, "share_of_its_oxygens_on_Si": 0.09, "share_of_its_oxygens_on_Hf": 1.0}}, "Si_O_Si_bridges": 45, "oxygens_on_one_Si": 6, "O_O_bonds": 0}, "structure_from_the_learned_potentials": {"cell_angstrom": [10.5, 10.5, 28.0], "elements": "O O O Si O O Si O O Si Si Si O O Si Si O Si O Si O Si Si Si O O Si O Si O O O Si Si O O Si O O Si O O Si O O O O O O O O O O Si O Si Si O O Si O O O O O O O O Si O O O O O O O Hf Hf Hf Hf Hf Hf O Hf O Hf O O O O Hf O Hf O O O Hf O O Hf O O O O O O Hf Hf O O O O Hf Hf O O O O O O O O O O Hf O O O O O Hf Hf Hf Hf O Hf O Hf O O O O O Hf Sn O O O O Li O Sn Li", "tags": "100100001000001110111101111100100010100001000010111100110001100001110101211222212111111212221122221122111111212121212111212221212211222212121221111111111", "positions_angstrom": [[2.858, 1.801, 12.487], [1.394, 6.51, 7.748], [8.62, 4.161, 5.491], [0.344, 6.666, 11.418], [8.257, 10.079, 9.031], [5.277, 7.773, 5.963], [3.845, 8.242, 6.531], [9.301, 0.424, 6.929], [5.39, 8.108, 10.575], [4.896, 7.31, 9.241], [1.675, 0.043, 9.117], [8.517, 4.153, 8.619], [9.757, 8.275, 7.662], [2.667, 0.768, 8.08], [8.307, 10.188, 10.663], [6.888, 2.468, 11.419], [9.662, 7.389, 17.668], [6.628, 7.547, 6.817], [4.073, 6.085, 9.989], [2.635, 0.225, 12.145], [4.045, 2.03, 10.191], [4.26, 6.36, 14.377], [4.367, 3.67, 6.534], [6.503, 7.901, 11.775], [7.756, 8.815, 11.274], [9.73, 5.595, 11.944], [8.204, 5.204, 11.502], [0.238, 7.964, 12.379], [2.022, 5.938, 6.366], [6.277, 7.185, 8.384], [5.507, 2.443, 12.294], [3.202, 4.806, 6.399], [3.911, 0.792, 7.069], [8.727, 9.536, 7.58], [6.481, 2.758, 9.867], [3.847, 7.892, 8.135], [10.368, 9.493, 12.64], [3.892, 2.138, 6.111], [4.679, 3.568, 8.123], [0.535, 7.675, 8.469], [0.061, 2.708, 6.66], [7.792, 3.689, 12.037], [7.195, 4.681, 6.161], [7.486, 8.92, 6.749], [1.434, 8.998, 8.713], [0.747, 5.16, 5.649], [3.875, 7.866, 14.801], [3.81, 9.864, 6.288], [0.036, 7.094, 9.896], [7.599, 1.005, 11.347], [6.058, 8.442, 13.199], [2.921, 1.687, 18.736], [7.202, 4.192, 7.699], [10.064, 4.243, 6.311], [7.123, 6.359, 11.841], [3.441, 5.72, 11.454], [5.148, 2.332, 9.052], [7.341, 6.294, 6.1], [0.371, 0.977, 8.915], [3.995, 2.627, 11.694], [2.185, 0.006, 10.626], [2.702, 7.331, 5.776], [9.688, 4.899, 7.762], [8.979, 2.593, 8.736], [5.714, 4.137, 5.683], [1.852, 6.096, 11.566], [3.486, 4.127, 11.632], [8.267, 5.018, 9.913], [9.943, 1.676, 7.784], [4.255, 6.29, 12.723], [5.21, 1.019, 8.065], [3.916, 9.915, 12.558], [9.961, 0.821, 22.509], [9.97, 1.682, 14.769], [4.715, 4.155, 16.856], [1.212, 3.214, 20.493], [2.964, 4.631, 20.974], [1.212, 1.969, 22.081], [8.218, 7.213, 22.084], [1.004, 8.411, 18.263], [6.464, 4.632, 20.974], [6.389, 0.567, 17.13], [6.521, 1.896, 18.661], [8.284, 8.661, 18.312], [1.281, 10.306, 13.024], [3.097, 0.324, 17.188], [4.858, 9.526, 16.767], [8.223, 8.463, 20.502], [1.523, 6.618, 17.546], [1.214, 5.742, 20.694], [9.965, 9.878, 20.987], [1.215, 8.463, 20.501], [10.162, 5.508, 17.022], [3.027, 5.422, 14.949], [9.968, 8.51, 22.463], [2.963, 8.512, 22.457], [8.213, 1.966, 22.079], [2.961, 3.264, 22.449], [8.143, 4.666, 16.909], [6.241, 5.525, 16.982], [9.962, 3.262, 22.454], [4.712, 0.493, 20.69], [8.129, 9.844, 16.713], [6.422, 0.23, 14.87], [6.466, 9.713, 18.836], [1.215, 9.472, 16.602], [4.922, 8.301, 18.361], [2.938, 5.252, 17.015], [4.715, 5.746, 20.686], [6.759, 7.298, 17.917], [6.461, 3.263, 22.445], [10.123, 5.202, 15.142], [2.961, 9.88, 20.983], [4.77, 9.537, 14.327], [2.968, 6.069, 22.502], [9.8, 1.913, 18.335], [8.215, 0.49, 20.695], [9.994, 9.6, 18.925], [1.518, 1.527, 16.654], [3.013, 4.298, 18.859], [2.963, 0.823, 22.505], [9.641, 9.677, 14.086], [1.211, 0.491, 20.696], [4.71, 3.22, 20.491], [6.463, 9.881, 20.982], [6.394, 4.425, 18.836], [6.465, 6.07, 22.501], [4.658, 1.553, 16.912], [8.219, 3.214, 20.493], [8.216, 5.743, 20.69], [1.019, 0.339, 15.142], [4.671, 2.936, 18.456], [4.712, 1.969, 22.075], [4.716, 7.216, 22.08], [9.964, 6.068, 22.506], [9.965, 4.629, 20.978], [9.972, 4.425, 18.84], [1.215, 7.214, 22.085], [1.242, 4.105, 16.902], [6.466, 8.512, 22.454], [2.976, 9.3, 18.689], [4.714, 8.468, 20.498], [6.461, 0.823, 22.503], [1.081, 2.74, 18.378], [8.189, 3.097, 18.342], [3.049, 0.169, 15.058], [4.353, 6.598, 17.63], [7.69, 1.997, 16.373], [5.671, 5.954, 15.091], [1.243, 4.968, 14.376], [9.811, 10.231, 11.315], [8.376, 0.549, 15.055], [9.12, 3.571, 15.152]]}, "structure_after_r2SCAN": {"cell_angstrom": [10.5, 10.5, 28.0], "elements": "O O O Si O O Si O O Si Si Si O O Si Si O Si O Si O Si Si Si O O Si O Si O O O Si Si O O Si O O Si O O Si O O O O O O O O O O Si O Si Si O O Si O O O O O O O O Si O O O O O O O Hf Hf Hf Hf Hf Hf O Hf O Hf O O O O Hf O Hf O O O Hf O O Hf O O O O O O Hf Hf O O O O Hf Hf O O O O O O O O O O Hf O O O O O Hf Hf Hf Hf O Hf O Hf O O O O O Hf Sn O O O O Li O Sn Li", "tags": "100100001000001110111101111100100010100001000010111100110001100001110101211222212111111212221122221122111111212121212111212221212211222212121221111111111", "positions_angstrom": [[2.871, 1.772, 12.483], [1.394, 6.51, 7.748], [8.62, 4.161, 5.491], [0.349, 6.626, 11.384], [8.257, 10.079, 9.031], [5.277, 7.773, 5.963], [3.845, 8.242, 6.531], [9.301, 0.424, 6.929], [5.384, 8.095, 10.576], [4.896, 7.31, 9.241], [1.675, 0.043, 9.117], [8.517, 4.153, 8.619], [9.757, 8.275, 7.662], [2.667, 0.768, 8.08], [8.307, 10.162, 10.66], [6.898, 2.442, 11.412], [9.663, 7.311, 17.536], [6.628, 7.547, 6.817], [4.082, 6.058, 9.94], [2.655, 0.198, 12.128], [4.05, 2.016, 10.184], [4.246, 6.324, 14.285], [4.367, 3.67, 6.534], [6.501, 7.867, 11.768], [7.748, 8.794, 11.266], [9.733, 5.566, 11.917], [8.203, 5.182, 11.496], [0.284, 7.918, 12.348], [2.022, 5.938, 6.366], [6.277, 7.185, 8.384], [5.519, 2.42, 12.286], [3.202, 4.806, 6.399], [3.911, 0.792, 7.069], [8.727, 9.536, 7.58], [6.489, 2.737, 9.862], [3.847, 7.892, 8.135], [10.387, 9.442, 12.591], [3.892, 2.138, 6.111], [4.679, 3.568, 8.123], [0.535, 7.675, 8.469], [0.061, 2.708, 6.66], [7.81, 3.662, 12.024], [7.195, 4.681, 6.161], [7.486, 8.92, 6.749], [1.434, 8.998, 8.713], [0.747, 5.16, 5.649], [3.83, 7.814, 14.725], [3.81, 9.864, 6.288], [0.019, 7.075, 9.876], [7.614, 0.982, 11.356], [6.06, 8.381, 13.198], [2.916, 1.599, 18.633], [7.202, 4.192, 7.699], [10.064, 4.243, 6.311], [7.119, 6.329, 11.824], [3.44, 5.683, 11.395], [5.148, 2.332, 9.052], [7.341, 6.294, 6.1], [0.371, 0.977, 8.915], [4.006, 2.6, 11.692], [2.197, 0.004, 10.612], [2.702, 7.331, 5.776], [9.688, 4.899, 7.762], [8.979, 2.593, 8.736], [5.714, 4.137, 5.683], [1.847, 6.033, 11.492], [3.502, 4.098, 11.608], [8.252, 5.013, 9.906], [9.943, 1.676, 7.784], [4.256, 6.293, 12.635], [5.21, 1.019, 8.065], [3.94, 9.879, 12.502], [9.954, 0.715, 22.38], [9.956, 1.617, 14.657], [4.709, 4.075, 16.727], [1.205, 3.108, 20.365], [2.957, 4.525, 20.846], [1.205, 1.863, 21.952], [8.21, 7.107, 21.956], [0.999, 8.318, 18.15], [6.457, 4.526, 20.845], [6.385, 0.489, 17.029], [6.526, 1.816, 18.547], [8.284, 8.568, 18.186], [1.291, 10.257, 12.973], [3.085, 0.248, 17.102], [4.849, 9.449, 16.649], [8.216, 8.357, 20.373], [1.514, 6.539, 17.405], [1.206, 5.636, 20.565], [9.957, 9.771, 20.858], [1.208, 8.357, 20.372], [10.158, 5.436, 16.878], [3.025, 5.359, 14.825], [9.96, 8.404, 22.335], [2.956, 8.406, 22.328], [8.206, 1.86, 21.95], [2.954, 3.158, 22.321], [8.14, 4.586, 16.772], [6.234, 5.449, 16.856], [9.955, 3.156, 22.326], [4.705, 0.387, 20.562], [8.133, 9.766, 16.597], [6.416, 0.185, 14.779], [6.46, 9.622, 18.708], [1.219, 9.409, 16.514], [4.919, 8.209, 18.239], [2.928, 5.176, 16.885], [4.708, 5.64, 20.557], [6.745, 7.222, 17.777], [6.454, 3.157, 22.316], [10.106, 5.162, 15.0], [2.954, 9.774, 20.855], [4.756, 9.484, 14.29], [2.961, 5.963, 22.374], [9.805, 1.846, 18.214], [8.208, 0.384, 20.566], [9.986, 9.504, 18.801], [1.519, 1.474, 16.554], [2.992, 4.206, 18.72], [2.956, 0.717, 22.377], [9.634, 9.608, 14.02], [1.204, 0.385, 20.568], [4.703, 3.113, 20.362], [6.456, 9.774, 20.854], [6.382, 4.338, 18.703], [6.458, 5.963, 22.373], [4.657, 1.467, 16.813], [8.212, 3.108, 20.364], [8.208, 5.636, 20.562], [1.011, 0.282, 15.073], [4.667, 2.86, 18.326], [4.704, 1.863, 21.946], [4.709, 7.11, 21.952], [9.957, 5.961, 22.378], [9.958, 4.523, 20.85], [9.963, 4.347, 18.702], [1.208, 7.108, 21.957], [1.233, 4.032, 16.752], [6.459, 8.405, 22.326], [2.972, 9.208, 18.578], [4.707, 8.362, 20.37], [6.454, 0.717, 22.375], [1.085, 2.681, 18.251], [8.19, 3.016, 18.204], [3.034, 0.117, 14.972], [4.348, 6.506, 17.52], [7.695, 1.924, 16.27], [5.66, 5.909, 14.98], [1.244, 4.945, 14.253], [9.824, 10.177, 11.272], [8.372, 0.485, 14.962], [9.119, 3.512, 14.997]]}, "run_times": ["melt and quench of 2 cells with the learned potential PET-MAD, 64 runs (153 atoms): 2,410 to 6,810 s each on 4 vCPUs (AMD EPYC, Intel Xeon).", "r²SCAN relaxation, 128 runs (153 atoms): 100 to 807 s each on 16 vCPUs (AMD EPYC, Intel Xeon).", "HSE06 single point, 4 runs (153 atoms): 536 to 932 s each on 16 vCPUs (AMD EPYC, Intel Xeon)."]}